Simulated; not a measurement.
{"formula": "Fe3GaGe2", "space_group": "P6/mmm", "property": "surface energy and work function", "of": {"face": "(1 0 -1 1)", "termination": "half a plane of Fe, with Ge at 0.98 Å beneath it as cut"}, "method": {"name": "r²SCAN on a slab", "program": "dft", "known_error": "In our r²SCAN tests on four faces of Fe and Ni, work functions were 0.25 to 1.0 eV too low, and Fe's mean surface energy matched measurement; other magnets' are untested."}, "notes": ["The slab was started in the crystal's magnetic order, and no other was tried at the face.", "The surface stress is rough: in our test on one face of a metal, it went from 0.8 to 1.9 N/m with the mesh and the thickness.", "The moments are sizes, for each element's outermost atoms, however deep those lie. Each is within a sphere whose radius is about 0.4 of its atom's shortest bond, so a change in that bond at the face changes the value by that alone.", "The cut leaves half of one plane on each side, and a face that ends in a whole plane can have very different values.", "The cut breaks 20.3 Fe–Ge (2.48 Å), 6.8 Fe–Fe (2.49 Å) and 6.8 Fe–Ga (2.49 Å) bonds per nm², for the two new faces together.", "The slab is bare and stoichiometric. A learned potential (PET-OMat) chose its cut and starting positions, from which r²SCAN relaxed it. A reconstruction may have been missed, and no other thickness was tried.", "The remaining notes are on the crystal's structure and ground state.", "r²SCAN puts the magnetic metals Cr, Fe and Co too low in energy beside many of their compounds, so one that has been made can seem unstable, most of all where that element is among its competing phases.", "r²SCAN can give a metal moments that are too large, or that the real one lacks, and can choose the wrong order."], "structure": {"cell": {"a": 4.986, "c": 4.05}, "sites": [["Fe", "3f", 0.5, 0, 0], ["Ga", "1a", 0, 0, 0], ["Ge", "2d", "1/3", "2/3", 0.5]], "relaxed_in": "r²SCAN", "starting_structure": "a calculated one, made by putting other elements into a structure from the Materials Project or the Crystallography Open Database and relaxing it with the learned potential PET-OMat", "slab": {"atoms": 48, "thickness_A": 11.8, "surface_cell": {"a": 4.99, "b": 11.84, "gamma": 90.0}}}, "values": {"surface_energy_J_per_m2": 1.75, "work_function_eV": 4.27, "tensile_surface_stress_averaged_over_directions_N_per_m": 1.1, "outer_atoms_move_out_from_slab_middle_A": {"Fe": -0.12}, "moment_within_spheres_of_topmost_atoms_μB": {"Fe": 2.87}, "their_moment_within_spheres_in_the_crystal_μB": {"Fe": 2.24}}, "ground_state": {"method": "r²SCAN", "program": "dft", "energy_above_hull_meV_per_atom": 1, "magnetic_order": "antiferromagnetic"}, "notes_on_the_results": {"notes": ["Another cut of this face gives 1.8 J/m², as the mean of its two sides."]}, "run_times": {"this_property": ["The learned potential PET-OMat, first guess at the structure, which DFT may not use (12 atoms): 10 s on 4 vCPUs (AMD EPYC).", "The learned potential PET-OMat, screening and relaxations of candidate slabs, 3 runs (at most 96 atoms): from 42 s (1 face) to 2.3 min (12 faces) on 16 vCPUs, summing to 4.5 min.", "r²SCAN relaxation in a fixed cell (24 atoms, 64 k-points, spin-polarised, cell with vacuum, 4 steps): 5 s on one H100 GPU.", "r²SCAN relaxation in a fixed cell, 2 runs (40 k-points, spin-polarised, cell with vacuum): 88 s (36 atoms, 5 steps) and 2.3 min (48 atoms, 4 steps) on 16 vCPUs (AMD EPYC).", "r²SCAN single point, 3 runs (spin-polarised): from 19 s (12 atoms, 1,089 k-points) to 2.8 min (12 atoms, 1,232 k-points) on 4 vCPUs, summing to 5.0 min.", "r²SCAN single point, 2 runs (77 k-points, spin-polarised, cell with vacuum): 92 s (36 atoms) and 3.0 min (48 atoms) on 16 vCPUs (AMD EPYC).", "r²SCAN single point (24 atoms, 693 k-points, spin-polarised): 4 s on one H100 GPU.", "r²SCAN relaxation in a fixed cell, 3 runs (spin-polarised, cell with vacuum): from 1.9 min (36 atoms, 40 k-points, 5 steps) to 5.3 min (48 atoms, 32 k-points, 4 steps) on 16 vCPUs (Intel Xeon), summing to 11 min.", "r²SCAN single point, 4 runs (spin-polarised): from 27 s (12 atoms, 1,210 k-points) to 3.2 min (36 atoms, 77 k-points, cell with vacuum) on 16 vCPUs, summing to 10 min.", "Together these used 9.5 vCPU-hours and 9 s of an H100.", "These runs were for 6 cuts of its faces together."]}}